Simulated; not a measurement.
{"material": "amorphous SiO₂/largely crystalline HfO₂ with an oxide layer of 75% Sr and 25% Pr", "family": "dipole layers between amorphous silica and largely crystalline hafnia", "design": {"dopant": "Sr", "codopant": "Pr", "share": 25}, "added_cations_1e14_per_cm2": {"Pr": 1.81, "Sr": 5.44}, "method": "Learned potentials made this structure. NEP89 quenched the two films, and PET-MAD relaxed them, and then, with every mass set to 25 u, melted the middle of the stack at 5000 K, held it at 3200 K for 4.5 ps, cooled it to 1400 K in 9 ps and then to 100 K, and relaxed it. r²SCAN in our DFT code at 500 eV (PAW, Γ point, dipole correction) then relaxed it for up to 12 steps, towards 0.12 eV/Å. Atoms tagged 0 stayed where the potentials put them, and those tagged 2 moved as one body. The undoped stacks' and crystalline oxides' values were calculated beforehand in our DFT code, with the same PAW files. A threshold shift is the vacuum step of a blank, which is the same stack with a layer of HfO₂, less this stack's. The learned potential is poor for open 4f shells, so it melted La in place of Pr, and only the DFT relaxation tells the two apart. There Pr is trivalent, with its 4f electrons held in the core, so their levels are left out of the gap.", "check_against_measurements": "This method missed its check: for six elements, differences between mean shifts were 0.32 V off, where 0.25 was allowed and predicting no change gives 0.44. That supports a large change's direction, and not its size. The other quantities are unchecked. No measured shift was compared for Pr. Measured with Sr alone, in other stacks: the most negative of five caps of unknown dose (Kirsch et al., Applied Physics Letters, 2008), whose shifts were 0.25 to 0.6 V in size (Sivasubramani et al., VLSI Symposium 2007).", "limits": "There is no silicon channel, gate metal or fixed charge, and the layer was put at the interface by hand. The potentials have no explicit long-range electrostatics. PET-MAD's energies favour large dipoles more than r²SCAN's do, so it probably exaggerates differences between layers. The slab's free faces can set its gap. The melt's height is fixed by an assumed volume for each oxide, which the added thickness mostly repeats.", "note": "This is one small glass. Its step scatters from glass to glass by 0.6 to 1.2 V, depending on the layer, so only the mean of many is a prediction. A state's shares are as our DFT code divides it among the atoms, and another division would give other shares.", "caution": "Some of these results are doubtful; see the notes after them.", "zero_of_the_shifts": "The blank only adds HfO₂ to HfO₂, which should shift nothing, yet its vacuum step lies 0.26 ± 0.05 V from that of the stack with no layer, for an unknown cause. So the zero of these shifts is unsure by about that much, and those from the blank were mostly more negative than the measured ones.", "threshold_shift_of_all_cells_V": {"mean": -0.888, "standard_error": 0.077, "cells": 127, "mean_from_the_stack_with_no_layer": -0.621}, "r2SCAN": {"vacuum_step_hafnia_less_silica_eV": -0.244, "slab_gap_eV": 3.905, "highest_filled_state_shares": {"O": 0.95, "Si": 0.0, "Hf": 0.04, "Sr": 0.0, "Pr": 0.0}, "lowest_empty_state_shares": {"O": 0.46, "Si": 0.01, "Hf": 0.43, "Sr": 0.09, "Pr": 0.01}, "threshold_shift_V": -0.754, "largest_force_left_eV_per_angstrom": 0.092, "dopants": {"Pr": {"effective_coordination_number": 5.16, "oxygen_bond_angstrom": 2.408, "share_of_its_oxygens_on_Si": 0.33, "share_of_its_oxygens_on_Hf": 0.78}, "Sr": {"effective_coordination_number": 5.29, "oxygen_bond_angstrom": 2.534, "share_of_its_oxygens_on_Si": 0.45, "share_of_its_oxygens_on_Hf": 0.62}}, "Si_O_Si_bridges": 44, "oxygens_on_one_Si": 9, "O_O_bonds": 0}, "structure_from_the_learned_potentials": {"cell_angstrom": [10.5, 10.5, 29.0], "elements": "O O Si Si Si Si O Si O O O Si O O O O O O O O Si Si Si Si O O O O O O O Si O O O O O O Si O Si O O O Si Si Si Si O O Si Si Si O O O Si O O O O O O Si Si Si O O O O O O Hf O O O Hf O Hf O O Hf Hf O Hf O O O O Hf O Hf Hf O O O O O O O O O O O O O O O O Hf O O Hf Hf O Hf O O O O Hf Hf Hf O Hf Hf Hf Hf O O O O O O Hf O O O O Hf Hf O O Hf O Sr O Sr Pr O O Sr O Pr O O O O Sr Sr Sr", "tags": "01000011111001110101001001000010001001101101101111101111101100010011000011211122222122212221112211222121211111121222211212121221121122211211212111111111111111111", "positions_angstrom": [[1.488, 1.186, 6.882], [3.778, 1.698, 9.45], [5.208, 3.607, 6.226], [2.001, 6.512, 8.447], [0.108, 1.765, 7.576], [2.524, 10.424, 6.656], [9.006, 4.908, 11.664], [7.44, 9.952, 12.444], [3.302, 1.665, 16.16], [1.835, 0.411, 10.938], [6.52, 0.881, 12.335], [10.142, 4.735, 7.876], [2.964, 9.984, 8.175], [8.583, 7.148, 9.768], [4.188, 9.78, 10.393], [8.455, 10.155, 13.65], [0.076, 7.246, 5.082], [6.363, 8.702, 12.573], [6.92, 10.474, 6.094], [3.93, 0.218, 12.686], [5.449, 0.636, 6.428], [6.545, 5.991, 6.368], [3.225, 2.406, 14.695], [3.738, 6.014, 6.091], [5.057, 3.62, 7.842], [4.665, 2.62, 11.673], [7.717, 6.801, 5.612], [5.443, 2.107, 5.749], [2.614, 6.814, 5.258], [1.752, 9.341, 5.724], [2.306, 7.022, 9.947], [5.653, 4.68, 8.906], [9.348, 0.839, 7.067], [1.266, 7.563, 7.451], [6.235, 8.236, 9.948], [9.539, 5.99, 7.056], [3.376, 6.123, 7.676], [2.414, 8.641, 12.057], [8.194, 5.587, 10.421], [9.103, 8.836, 6.197], [3.035, 10.032, 11.549], [0.258, 1.724, 9.2], [10.342, 3.314, 7.096], [10.388, 2.088, 11.72], [5.007, 1.417, 12.7], [9.23, 7.217, 6.012], [3.731, 3.009, 10.393], [3.943, 4.993, 15.92], [4.299, 4.46, 9.903], [9.118, 4.577, 9.146], [1.036, 1.792, 10.675], [4.172, 0.146, 9.053], [2.789, 7.124, 11.508], [6.852, 4.481, 10.001], [7.018, 6.392, 11.601], [2.041, 6.188, 12.563], [5.941, 7.58, 11.425], [7.96, 9.428, 8.292], [2.126, 3.067, 10.757], [8.15, 9.693, 10.936], [6.523, 4.466, 5.8], [3.907, 4.44, 5.663], [3.986, 0.092, 5.908], [7.806, 8.606, 9.696], [1.427, 7.761, 5.834], [8.323, 10.082, 6.865], [2.039, 1.981, 13.761], [4.422, 7.068, 11.568], [5.176, 6.732, 5.901], [1.083, 5.178, 8.487], [6.45, 5.825, 8.018], [5.37, 0.556, 8.048], [7.37, 9.93, 19.392], [8.6, 8.283, 19.335], [7.514, 4.259, 22.095], [6.939, 1.305, 18.71], [5.294, 7.891, 16.592], [9.144, 5.477, 20.277], [7.515, 8.04, 23.474], [0.519, 6.794, 21.893], [4.014, 4.265, 22.105], [5.765, 5.376, 22.379], [4.013, 8.043, 23.48], [6.787, 9.229, 17.507], [5.765, 0.132, 22.387], [0.515, 4.264, 22.105], [9.264, 1.494, 23.867], [5.965, 8.295, 19.897], [2.264, 1.499, 23.874], [4.014, 2.795, 23.498], [5.765, 1.496, 23.865], [0.465, 6.061, 19.523], [7.267, 6.737, 19.727], [2.198, 9.924, 20.219], [2.265, 9.192, 23.911], [2.264, 3.944, 23.918], [4.124, 0.586, 18.442], [5.65, 3.56, 18.395], [9.261, 3.94, 23.916], [0.517, 9.518, 22.095], [4.007, 1.546, 21.912], [5.861, 5.34, 20.327], [2.263, 6.749, 23.858], [3.256, 4.814, 17.385], [7.513, 1.542, 21.909], [1.325, 0.274, 17.798], [8.313, 3.514, 17.679], [0.38, 4.721, 18.06], [9.386, 9.918, 17.449], [4.156, 5.0, 19.203], [5.574, 6.296, 18.003], [4.003, 6.794, 21.894], [8.525, 8.069, 16.99], [0.516, 8.041, 23.479], [5.767, 9.187, 23.906], [2.265, 0.137, 22.392], [7.515, 9.514, 22.088], [0.607, 7.794, 18.627], [3.865, 6.606, 15.585], [4.013, 9.519, 22.095], [3.006, 10.164, 16.726], [0.514, 2.794, 23.499], [5.054, 1.966, 19.523], [9.266, 6.744, 23.846], [0.238, 9.701, 19.08], [9.264, 5.375, 22.378], [2.264, 5.382, 22.383], [4.053, 9.349, 19.756], [4.714, 9.64, 15.778], [5.768, 3.941, 23.917], [3.484, 3.164, 19.641], [3.667, 8.544, 17.964], [5.763, 6.747, 23.845], [0.516, 1.546, 21.912], [7.514, 2.792, 23.495], [2.328, 5.589, 20.124], [9.243, 0.211, 20.162], [9.263, 9.185, 23.904], [0.007, 2.403, 16.026], [6.896, 4.788, 17.08], [9.266, 0.131, 22.388], [1.769, 9.449, 15.366], [7.513, 6.788, 21.891], [9.803, 4.174, 16.382], [9.781, 8.002, 15.444], [8.284, 6.37, 13.818], [6.994, 7.356, 15.738], [6.054, 1.119, 16.383], [10.304, 0.175, 15.324], [8.084, 4.668, 15.437], [3.048, 4.054, 14.898], [1.88, 2.698, 17.917], [0.19, 5.318, 14.91], [1.499, 7.15, 14.807], [8.2, 6.244, 17.887], [5.416, 4.405, 15.777], [4.822, 2.05, 14.189], [5.601, 0.132, 20.375], [0.865, 4.023, 12.905], [8.367, 2.592, 10.684], [8.548, 2.816, 19.9]]}, "structure_after_r2SCAN": {"cell_angstrom": [10.5, 10.5, 29.0], "elements": "O O Si Si Si Si O Si O O O Si O O O O O O O O Si Si Si Si O O O O O O O Si O O O O O O Si O Si O O O Si Si Si Si O O Si Si Si O O O Si O O O O O O Si Si Si O O O O O O Hf O O O Hf O Hf O O Hf Hf O Hf O O O O Hf O Hf Hf O O O O O O O O O O O O O O O O Hf O O Hf Hf O Hf O O O O Hf Hf Hf O Hf Hf Hf Hf O O O O O O Hf O O O O Hf Hf O O Hf O Sr O Sr Pr O O Sr O Pr O O O O Sr Sr Sr", "tags": "01000011111001110101001001000010001001101101101111101111101100010011000011211122222122212221112211222121211111121222211212121221121122211211212111111111111111111", "positions_angstrom": [[1.488, 1.186, 6.882], [3.728, 1.699, 9.379], [5.208, 3.607, 6.226], [2.001, 6.512, 8.447], [0.108, 1.765, 7.576], [2.524, 10.424, 6.656], [9.022, 4.913, 11.604], [7.433, 9.955, 12.399], [3.319, 1.729, 15.925], [1.836, 0.401, 10.947], [6.531, 0.868, 12.142], [10.142, 4.735, 7.876], [2.964, 9.984, 8.175], [8.604, 7.135, 9.708], [4.189, 9.778, 10.383], [8.344, 10.29, 13.66], [0.076, 7.246, 5.082], [6.375, 8.697, 12.532], [6.92, 10.474, 6.094], [4.0, 0.183, 12.66], [5.449, 0.636, 6.428], [6.545, 5.991, 6.368], [3.316, 2.456, 14.47], [3.738, 6.014, 6.091], [5.057, 3.62, 7.842], [4.688, 2.59, 11.54], [7.717, 6.801, 5.612], [5.443, 2.107, 5.749], [2.614, 6.814, 5.258], [1.752, 9.341, 5.724], [2.319, 7.074, 9.909], [5.653, 4.68, 8.906], [9.348, 0.839, 7.067], [1.266, 7.563, 7.451], [6.255, 8.262, 9.914], [9.539, 5.99, 7.056], [3.376, 6.123, 7.676], [2.44, 8.628, 12.051], [8.208, 5.575, 10.354], [9.103, 8.836, 6.197], [3.046, 10.036, 11.552], [0.271, 1.699, 9.19], [10.342, 3.314, 7.096], [10.381, 2.08, 11.709], [5.04, 1.41, 12.578], [9.23, 7.217, 6.012], [3.702, 3.014, 10.32], [3.95, 5.084, 15.598], [4.279, 4.482, 9.871], [9.104, 4.585, 9.118], [1.032, 1.784, 10.668], [4.172, 0.146, 9.053], [2.822, 7.128, 11.454], [6.855, 4.457, 9.978], [7.03, 6.391, 11.507], [2.054, 6.17, 12.458], [5.96, 7.584, 11.378], [7.96, 9.428, 8.292], [2.104, 3.073, 10.691], [8.22, 9.626, 10.952], [6.523, 4.466, 5.8], [3.907, 4.44, 5.663], [3.986, 0.092, 5.908], [7.836, 8.593, 9.683], [1.427, 7.761, 5.834], [8.323, 10.082, 6.865], [2.202, 1.99, 13.472], [4.447, 7.065, 11.512], [5.176, 6.732, 5.901], [1.083, 5.178, 8.487], [6.45, 5.825, 8.018], [5.37, 0.556, 8.048], [7.447, 9.944, 19.081], [8.66, 8.281, 19.001], [7.567, 4.283, 21.742], [7.031, 1.314, 18.374], [5.34, 7.918, 16.271], [9.186, 5.512, 19.936], [7.567, 8.064, 23.12], [0.572, 6.818, 21.539], [4.067, 4.289, 21.751], [5.818, 5.4, 22.025], [4.065, 8.067, 23.126], [6.826, 9.23, 17.202], [5.817, 0.156, 22.033], [0.567, 4.288, 21.751], [9.317, 1.518, 23.513], [6.022, 8.307, 19.574], [2.316, 1.523, 23.52], [4.067, 2.819, 23.144], [5.817, 1.52, 23.511], [0.513, 6.094, 19.209], [7.322, 6.736, 19.388], [2.238, 9.911, 19.857], [2.317, 9.215, 23.557], [2.317, 3.968, 23.564], [4.159, 0.588, 18.132], [5.663, 3.568, 17.975], [9.313, 3.964, 23.562], [0.57, 9.542, 21.741], [4.059, 1.57, 21.558], [5.932, 5.318, 19.967], [2.316, 6.773, 23.504], [3.29, 4.867, 17.069], [7.566, 1.566, 21.556], [1.331, 0.289, 17.436], [8.321, 3.514, 17.373], [0.395, 4.667, 17.843], [9.364, 9.974, 17.177], [4.203, 5.017, 18.87], [5.626, 6.329, 17.667], [4.055, 6.818, 21.54], [8.573, 8.094, 16.684], [0.569, 8.065, 23.125], [5.819, 9.211, 23.552], [2.317, 0.161, 22.038], [7.567, 9.538, 21.734], [0.643, 7.801, 18.243], [3.818, 6.698, 15.279], [4.065, 9.542, 21.741], [3.107, 10.223, 16.415], [0.567, 2.818, 23.145], [5.133, 1.985, 19.132], [9.318, 6.768, 23.493], [0.317, 9.706, 18.767], [9.317, 5.399, 22.025], [2.317, 5.405, 22.029], [4.129, 9.365, 19.424], [4.798, 9.691, 15.461], [5.82, 3.965, 23.563], [3.559, 3.178, 19.308], [3.736, 8.574, 17.63], [5.815, 6.771, 23.491], [0.569, 1.57, 21.558], [7.567, 2.816, 23.141], [2.383, 5.616, 19.782], [9.32, 0.226, 19.827], [9.316, 9.209, 23.55], [0.065, 2.481, 15.665], [6.906, 4.799, 16.734], [9.318, 0.155, 22.034], [1.864, 9.532, 15.045], [7.565, 6.812, 21.537], [9.813, 4.198, 16.132], [9.835, 8.122, 15.145], [8.408, 6.371, 13.626], [7.051, 7.38, 15.43], [6.394, 0.997, 16.017], [10.374, 0.184, 15.138], [8.106, 4.587, 15.106], [3.075, 4.097, 14.61], [1.903, 2.724, 17.652], [0.183, 5.436, 14.754], [1.543, 7.262, 14.548], [8.258, 6.24, 17.526], [5.445, 4.601, 15.384], [4.939, 2.104, 14.038], [5.669, 0.165, 20.023], [0.915, 4.003, 12.895], [8.312, 2.618, 10.835], [8.691, 2.823, 19.56]]}, "notes_on_the_results": {"known_limit": "Where our DFT code holds a lanthanide's 4f shell in the core, it uses pslibrary's PAW files with an added f projector. That projector was set by agreement with VASP, so a repeat in VASP isn't wholly independent. "}, "run_times": ["melt and quench of 2 cells with the learned potential PET-MAD, 64 runs (161 atoms): 2,069 to 5,123 s each on 4 vCPUs (AMD EPYC, Intel Xeon).", "r²SCAN relaxation in our DFT code, 127 runs (161 atoms): 134 to 1,292 s each on 16 vCPUs (AMD EPYC, Intel Xeon).", "HSE06 single point in our DFT code, 4 runs (161 atoms): 418 to 782 s each on 16 vCPUs (AMD EPYC, Intel Xeon)."]}